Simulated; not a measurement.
{"formula": "FePd4PtP", "space_group": "P4/mmm", "property": "magnetic moments under pressure", "method": {"name": "r²SCAN, from cells of slightly less and more volume with the shape and atoms relaxed, at 0 K", "program": "dft", "known_error": "In our tests of r²SCAN on three strongly magnetic metals, the net moment's fall with pressure was within 12% of the measured one in two of them, but three times too small in YFe₂, and in 29 crystals whose d ln m/d ln V was 1 or more, another meta-GGA found no magnetic order in half, and typically differed by a factor of two in the rest."}, "notes": ["The values leave out spin–orbit coupling.", "The remaining notes are on the crystal's structure and ground state.", "r²SCAN puts the magnetic metals Cr, Fe and Co too low in energy beside many of their compounds, so one that has been made can seem unstable, most of all where that element is among its competing phases.", "A non-collinear magnetic order, of which none was calculated, may be lower.", "r²SCAN can give a metal moments that are too large, or that the real one lacks, and can choose the wrong order."], "values": {"log_moment_slope_with_log_volume": 0.16, "hydrostatic_bulk_modulus_GPa": 194}, "structure": {"cell": {"a": 3.875, "c": 6.862}, "sites": [["Fe", "1a", 0, 0, 0], ["Pd", "4i", 0, 0.5, 0.2913], ["Pt", "1c", 0.5, 0.5, 0], ["P", "1d", 0.5, 0.5, 0.5]], "relaxed_in": "r²SCAN", "starting_structure": "a calculated one from the Open Quantum Materials Database"}, "ground_state": {"method": "r²SCAN", "program": "dft", "energy_above_hull_meV_per_atom": 2, "magnetic_order": "antiferromagnetic"}, "notes_on_the_results": {"notes": ["With 2% less and more volume (steps of 0.02 in ln V), and the shape and atoms relaxed, in the same magnetic order, the pressure changes by +4.09 and −3.69 GPa, which is a bulk modulus of 194 GPa. Each 1% of volume changes a by 0.33% and c by 0.35%.", "The integral of the spin density's size, which is 0.66 μB per atom, changes by −0.33% when squeezed and by +0.29% when stretched, so d ln m/d ln V is 0.16."]}, "run_times": {"this_property": ["r²SCAN relaxation in a fixed cell, 5 runs (14 atoms, 486 k-points, spin-polarised): from 11 s to 33 s (both of those: 1 step) on 16 vCPUs, summing to 95 s."]}}